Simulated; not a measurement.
{"formula": "Fe(PO4)F", "space_group": "C2/c", "property": "magnetic ground state among collinear orders", "method": {"name": "r²SCAN+U (U = 2.5 eV on Fe)", "program": "dft", "known_error": "On oxides and halides with a U in our tests, it told rightly whether a magnet has a net moment or is an antiferromagnet in 158 of 184, missed measured ordered moments by 0.3 μB on average, and gave an order to 10 of 11 that really have none. Its competing phases and elements may have used any of our builds. Put on one zero, their energies agreed within 0.13 meV per atom in nine of ten, but about one magnetic run in fifty ended in another state."}, "notes": ["The moments are spins alone, and a site's is that within a sphere whose radius is about 0.4 of its atom's shortest bond.", "A label such as O1 counts that element's sites, in the structure's order."], "caution": "Some of these results are doubtful; see the notes after them.", "structure": {"cell": {"a": 7.258, "b": 7.396, "c": 7.199, "beta": 118.28}, "sites": [["Fe", "4c", 0.25, 0.25, 0], ["P", "4e", 0, 0.1111, 0.25], ["O", "8f", 0.0935, 0.2473, 0.1555], ["O", "8f", 0.1721, 0.0018, 0.9214], ["F", "4e", 0, 0.6687, 0.25]], "relaxed_in": "r²SCAN+U (U = 2.5 eV on Fe)", "starting_structure": "a calculated one from the Alexandria database"}, "values": {"magnetic_order": "antiferromagnetic", "kind_of_order_is_decided_in_this_method": true, "net_moment_μB_per_formula_unit": 0.0, "site_moments_μB": {"Fe": [3.85, -3.85], "O1": [0.15, -0.15], "O2": [0.04, -0.04, 0.0]}, "list_of_orders": [{"order": "the ground state's order (spins opposed in all of the Fe–Fe pairs at 3.71 Å, half at 5.11 Å and all at 7.25 Å)", "energy_meV_per_magnetic_atom": -11.5}, {"order": "spins opposed in all of the Fe–Fe pairs at 3.71 Å, half at 5.11 Å and none at 7.25 Å", "energy_meV_per_magnetic_atom": -11.0}, {"order": "parallel spins", "energy_meV_per_magnetic_atom": 0}, {"order": "spins opposed in none of the Fe–Fe pairs at 3.71 Å, half at 5.11 Å and all at 7.25 Å", "energy_meV_per_magnetic_atom": 6.2}]}, "ground_state": {"method": "r²SCAN+U", "program": "dft", "energy_above_hull_meV_per_atom": 144}, "notes_on_the_results": {"notes": ["By their coarse meshes of k-points, the list's energies can be several meV off.", "Spins are opposed in all of the Fe–Fe pairs at 3.71 Å and in half at 5.16 Å. The spins form alternating (111) layers, 3.3 Å apart. The pairs that F bridges at over 140° are Fe–F–Fe at 3.71 Å (144°), all opposed.", "This is the lowest state found from 12 collinear starts. The list's distances and energies, per Fe, are from rougher runs with fewer k-points, on the structure relaxed from parallel spins. With the two compared states relaxed and with the full k-points, this state lies 15.6 meV per Fe below parallel spins. The list leaves out further states, from +6.8 up.", "In its magnetic order, a distortion shifts atoms by up to 0.03 Å, which is averaged out in the structure that is given.", "The electrons with a U may settle in several states, and this is the lowest that a search found in this cell.", "The crystal comes out as a metal with its U, which suits insulators: a U favours moments, and an order of charges or orbitals that would open a gap can be missed."]}}